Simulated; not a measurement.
{"formula": "CuCoTiS4", "space_group": "Imma", "property": "Bader charges", "method": {"name": "r²SCAN, with Bader's analysis of the density", "program": "our DFT code", "known_error": "In our tests on over 100 crystals, our DFT code's and VASP's mean charges of an element differed by 0.01 e in the median, and by about 0.3 e at most, in perchlorates, where our DFT code's match a calculation with all the electrons."}, "notes": ["Sites are numbered by element in the order of the structure's list, and are given only where an element's atoms differ by 0.05 e or more.", "A Bader charge is not an oxidation state: in a salt it's usually smaller, and in an alloy it also counts how the atoms share the space.", "Our own script averages the atoms' charges, and gives any maximum of the density on a bond between two like atoms of a non-metal or metalloid to those atoms.", "Electrons between the atoms, as in an electride, count as an atom's unless the density has a maximum there.", "The remaining notes are on the crystal's structure and ground state.", "r²SCAN puts Cu's and Ag's filled d levels too high, so such a compound's gap is typically 0.6 to 1.1 eV too narrow, and can close."], "values": {"mean_charges_e": {"Cu": 0.61, "Co": 0.84, "Ti": 1.86, "S": -0.83}, "charges_of_unlike_sites_e": {"S1": -0.89, "S2": -0.77}, "mean_basin_volumes_Å3": {"Cu": 13.2, "Co": 9.5, "Ti": 8.7, "S": 21.1}}, "structure": {"cell": {"a": 6.827, "b": 6.971, "c": 9.723}, "sites": [["Cu", "4e", 0, 0.25, 0.6244], ["Co", "4a", 0, 0, 0], ["Ti", "4c", 0.25, 0.25, 0.25], ["S", "8h", 0, 0.0064, 0.2374], ["S", "8i", 0.2233, 0.25, 0.0017]], "relaxed_in": "r²SCAN", "starting_structure": "a calculated one from the Materials Project"}, "ground_state": {"method": "r²SCAN", "program": "our DFT code", "energy_above_hull_meV_per_atom": 32, "magnetic_order": "none"}, "run_times": {"this_property": ["Our DFT code, r²SCAN single point with Bader charges (14 atoms, 400 k-points): 16 s on 16 vCPUs (AMD EPYC)."]}}